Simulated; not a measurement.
{"formula": "CaLaAgAl", "space_group": "F-43m", "property": "optical response and colour of a metal", "method": {"name": "r²SCAN", "program": "dft", "known_error": "In our tests on 21 metals, its reflectance near 633 nm missed the measured one by 4 percentage points in the median, but by 19 to 28 in copper, TiN and AuAl₂, and in an earlier test by 38 in VN."}, "notes": ["The spectrum is that of independent particles, without local fields or spin–orbit coupling. The free electrons' damping isn't calculated, but taken as 0.1 eV. The transitions between bands are smeared by 0.1 eV, and their lifetimes, which would smooth peaks and dips, are left out.", "A reflectance is a flat surface's at normal incidence, and the colour is that of its mirror reflection in daylight. They and ε are means over polarisations. The film is free-standing and has that mean ε, and the sunlight is AM1.5G. The sphere is far smaller than the wavelength, and a value for a range is a mean over photon energy.", "r²SCAN puts the filled d bands of Ag too high, so any transitions from them begin too low, in a true metal by some tenths of an eV. r²SCAN misplaces the f levels of La, so the transitions from or to them are unreliable.", "The lowest plasmon is taken as the first energy at which ε₁ rises through zero with an ε₂ under 2, or under 5 if that zero is sharp. The strongest peak of energy loss can lie far higher. Over 8 eV ε₁ often grazes zero, so the plasmon can be many eV wide, and another zero could have counted. Its energy hasn't been tested against measurement."], "structure": {"cell": {"a": 7.549}, "sites": [["Ca", "4a", 0, 0, 0], ["La", "4b", 0.5, 0.5, 0.5], ["Ag", "4c", 0.25, 0.25, 0.25], ["Al", "4d", 0.75, 0.75, 0.75]], "relaxed_in": "r²SCAN", "starting_structure": "a calculated one from the Alexandria database"}, "values": {"unscreened_plasma_energy_of_free_electrons_eV": 3.96, "lowest_plasmon_eV": 11.27, "interband_onset_eV": null, "reflectance_percent": {"450 nm": 58, "550 nm": 59, "633 nm": 54, "650 nm": 54}, "permittivity_at_633_nm": {"ε1": -0.65, "ε2": 20}, "interband_ε2": {"0.5 eV": 36, "0.75 eV": 29, "1 eV": 23, "1.25 eV": 17, "1.5 eV": 16, "2 eV": 20, "3 eV": 5.9, "5 eV": 4.6}, "plasmonic_quality_−ε1/ε2_at_633_nm": 0.03, "colour_CIELAB": {"L*": 81, "a*": -7, "b*": 1, "C*": 7}, "sunlight_absorbed_by_an_opaque_piece_percent": 44, "daylight_through_a_10_nm_film_percent": 24, "absorption_of_a_small_sphere_in_water_um2_per_um3": {"400 to 700 nm": 26, "700 to 1350 nm": 7.4}, "mean_interband_ε2_from_800_to_2500_nm": 23}, "ground_state": {"method": "r²SCAN", "program": "dft", "energy_above_hull_meV_per_atom": 73, "magnetic_order": "none"}, "notes_on_the_results": {"notes": ["The mean ε₁ first rises through zero at 1.38 eV, but with an ε₂ of 15 that is too damped to count as a plasmon. The lowest zero that is sharp, or has little loss, is the plasmon at 11.27 eV.", "Up to 8 eV, the mean ε₂ of the transitions between bands has local peaks of 36 at 0.5 eV, 20 at 1.9 eV and 8.2 at 4.4 eV. It is already over 1 at 0.3 eV, the lowest energy that is looked at, so no onset is given. A clear window, in which it stays under 1 just above the plasmon, is looked for only where the plasmon lies under 5 eV.", "Between 0.5 and 5 eV, a small sphere of it in water absorbs with its most prominent peak at 3.12 eV, where its cross-section for each volume is 62 μm² per μm³ and ε is −2.3 + 5.1i. By 5 eV that cross-section has risen further, to 105. The sphere's plasmon needs ε₁ near −3.5 and a small ε₂."]}, "run_times": {"this_property": ["r²SCAN single point with independent-particle optics (4 atoms, 8×8×8 k-mesh, 70 bands, k·p interpolation between the k-points): 31 s on 4 vCPUs (AMD EPYC)."]}}